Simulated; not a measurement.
{"formula": "Y2Ru2O7", "space_group": "Fd-3m", "property": "core-level binding energy in X-ray photoemission", "of": {"line": "Y 3d5/2"}, "method": {"name": "HSE06 without the valence electrons' spin–orbit coupling, with a core electron taken out of one atom in a supercell of 88 atoms, and the valence electrons relaxed (ΔSCF)", "program": "dft", "known_error": "In our tests without moments, this calculation in HSE06 put 15 measured lines of elements past Ti too low by 0.4 to 2.8 eV, so only differences between one element's crystals should be set against measurements."}, "notes": ["The spins were started in the crystal's antiferromagnetic order.", "Counted from the valence band's top, an energy tells as much of that top as of the atom's charge, and a spectrum that is counted from the Fermi level would lie higher.", "The energies are the calculation's own, with no measured line to set their scale. In the supercell, the DFT code's search for a lower state of the electrons was off. Satellites, vibrations and surfaces are left out.", "The remaining notes are on the crystal's structure and ground state.", "r²SCAN can choose the wrong magnetic order, or give one to a crystal that really has none."], "caution": "The crystal's structure or ground state is in some doubt; see the notes after the results.", "structure": {"origin_choice": 2, "cell": {"a": 10.148}, "sites": [["Y", "16c", 0, 0, 0], ["Ru", "16d", 0.5, 0.5, 0.5], ["O", "8a", 0.125, 0.125, 0.125], ["O", "48f", 0.4138, 0.125, 0.125]], "relaxed_in": "r²SCAN", "starting_structure": "a calculated one from the Materials Project"}, "values": {"binding_energy_from_the_valence_band_top_eV": 154.72, "counted_from": "the valence band's top"}, "ground_state": {"method": "r²SCAN", "program": "dft", "energy_above_hull_meV_per_atom": 0, "magnetic_order": "antiferromagnetic", "kind_of_order_is_decided_in_this_method": false}, "notes_on_the_results": {"notes": ["The same calculation in plain r²SCAN gives 157.08 eV. Part of that difference is the core's own, and alike in all of the element's crystals.", "The hole leaves the supercell charged. The DFT code adds 0.28 eV for its periodic images, with the electrons' permittivity of 7.1 to 7.2 that it gives in PBEsol+U.", "The energies include +0.10 eV, by which a finer search of the k-points moves their zero in the ground state's own functional.", "The remaining notes are on the crystal's structure and ground state.", "The magnetic order is undecided, since the states that were compared may fill their orbitals differently.", "In its magnetic order, a distortion shifts atoms by up to 0.01 Å, which is averaged out in the structure that is given.", "Without a U, the gap in r²SCAN of a compound with moments on an open d shell can be several times too narrow.", "The ground state leaves out spin–orbit coupling, which is strong on Ru, and can change or remove the moments, and with them the order and any gap."]}, "run_times": {"this_property": ["HSE06 single point (44 atoms, 18 k-points, spin-polarised): 84 s on 16 vCPUs (AMD EPYC).", "PBEsol+U DFPT permittivity and Born charges with their ground state (44 atoms, 64 k-points, 64-point k-mesh for the field's response in a reduced basis, spin-polarised): 11 min on 32 vCPUs (AMD EPYC).", "pydefect, image-charge correction: 1 s on 4 vCPUs (AMD EPYC).", "HSE06 ΔSCF core-level binding energy from a ground state and a core-hole run (88 atoms, 9 k-points, spin-polarised): 1.7 h on 32 vCPUs (AMD EPYC).", "r²SCAN single point (44 atoms, 18 k-points, spin-polarised): 21 s on 4 vCPUs (AMD EPYC).", "r²SCAN ΔSCF core-level binding energy from a ground state and a core-hole run (88 atoms, 9 k-points, spin-polarised): 3.0 min on 16 vCPUs (AMD EPYC).", "Together these used 61 vCPU-hours."]}}